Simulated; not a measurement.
{"formula": "C8H14F3PS", "space_group": "P-1", "property": "electric field gradients and quadrupole couplings", "method": {"name": "r²SCAN+rVV10", "program": "dft", "known_error": "In our tests on 74 crystals, 83 quadrupole couplings of various elements lay typically 10% from the measured ones, and within 25% four times in five, though small ones can be far off."}, "notes": ["The gradients are for atoms at rest. Vzz is the tensor's principal value of largest size. A coupling is the size of eQVzz/h, for the isotope's tabulated quadrupole moment Q (Stone, IAEA, INDC(NDS)-0833, 2021). A site's number counts its element's sites in the structure's order.", "Our tests had no ²H. Where water or a CH₃, NH₃ or NH₄ group turns, a measured coupling is an average, and can be far smaller.", "The remaining notes are on the crystal's structure and ground state.", "In a crystal of molecules, the gap in r²SCAN+rVV10 was typically 35 to 45% narrower than by G₀W₀ in our tests."], "caution": "Some of these results are doubtful; see the notes after them.", "structure": {"cell": {"a": 6.564, "b": 8.486, "c": 9.822, "alpha": 83.11, "beta": 72.27, "gamma": 88.8}, "sites": [["C", "2i", 0.0438, 0.0324, 0.2698], ["C", "2i", 0.1742, 0.6853, 0.1651], ["C", "2i", 0.2098, 0.7465, 0.0069], ["C", "2i", 0.2101, 0.5071, 0.1861], ["C", "2i", 0.2841, 1.002, 0.2248], ["C", "2i", 0.2594, 0.7198, 0.4247], ["C", "2i", 0.3966, 0.0883, 0.3102], ["C", "2i", 0.3714, 0.6736, 0.5149], ["H", "2i", 0.0195, 0.1602, 0.2537], ["H", "2i", 0.0317, 0.0087, 0.6164], ["H", "2i", 0.0113, 0.7117, 0.2286], ["H", "2i", 0.0385, 0.0249, 0.7928], ["H", "2i", 0.0993, 0.6848, 0.967], ["H", "2i", 0.1046, 0.4456, 0.1419], ["H", "2i", 0.1835, 0.8739, 0.9894], ["H", "2i", 0.1758, 0.4613, 0.2995], ["H", "2i", 0.3524, 0.0446, 0.1099], ["H", "2i", 0.3725, 0.722, 0.9431], ["H", "2i", 0.3301, 0.0511, 0.4257], ["H", "2i", 0.3748, 0.4792, 0.1289], ["H", "2i", 0.3723, 0.2157, 0.292], ["H", "2i", 0.4317, 0.9334, 0.7219], ["P", "2i", 0.3537, 0.7915, 0.2342], ["S", "2i", 0.3429, 0.2437, 0.8565], ["F", "2i", 0.0426, 0.7117, 0.4833], ["F", "2i", 0.2824, 0.6232, 0.6516], ["F", "2i", 0.4198, 0.3302, 0.52]], "relaxed_in": "r²SCAN+rVV10", "starting_structure": "a measured one from the Crystallography Open Database"}, "values": {"sites": {"C1": {"Vzz_1e21_V_per_m2": 1.01, "asymmetry": 0.31}, "C2": {"Vzz_1e21_V_per_m2": 0.93, "asymmetry": 0.87}, "C3": {"Vzz_1e21_V_per_m2": 1.0, "asymmetry": 0.13}, "C4": {"Vzz_1e21_V_per_m2": 1.01, "asymmetry": 0.2}, "C5": {"Vzz_1e21_V_per_m2": 0.92, "asymmetry": 0.93}, "C6": {"Vzz_1e21_V_per_m2": 4.95, "asymmetry": 0.04}, "C7": {"Vzz_1e21_V_per_m2": 0.97, "asymmetry": 0.23}, "C8": {"Vzz_1e21_V_per_m2": 4.1, "asymmetry": 0.22}, "H1": {"Vzz_1e21_V_per_m2": 2.79, "asymmetry": 0.03, "isotope": "2H", "quadrupole_coupling_size_MHz": 0.193, "highest_NQR_line_MHz": 0.146}, "H2": {"Vzz_1e21_V_per_m2": 2.81, "asymmetry": 0.04, "isotope": "2H", "quadrupole_coupling_size_MHz": 0.194, "highest_NQR_line_MHz": 0.148}, "H3": {"Vzz_1e21_V_per_m2": 2.63, "asymmetry": 0.01, "isotope": "2H", "quadrupole_coupling_size_MHz": 0.182, "highest_NQR_line_MHz": 0.137}, "H4": {"Vzz_1e21_V_per_m2": 2.75, "asymmetry": 0.04, "isotope": "2H", "quadrupole_coupling_size_MHz": 0.19, "highest_NQR_line_MHz": 0.144}, "H5": {"Vzz_1e21_V_per_m2": 2.82, "asymmetry": 0.03, "isotope": "2H", "quadrupole_coupling_size_MHz": 0.195, "highest_NQR_line_MHz": 0.148}, "H6": {"Vzz_1e21_V_per_m2": 2.83, "asymmetry": 0.04, "isotope": "2H", "quadrupole_coupling_size_MHz": 0.195, "highest_NQR_line_MHz": 0.148}, "H7": {"Vzz_1e21_V_per_m2": 2.75, "asymmetry": 0.04, "isotope": "2H", "quadrupole_coupling_size_MHz": 0.19, "highest_NQR_line_MHz": 0.145}, "H8": {"Vzz_1e21_V_per_m2": 2.79, "asymmetry": 0.04, "isotope": "2H", "quadrupole_coupling_size_MHz": 0.193, "highest_NQR_line_MHz": 0.147}, "H9": {"Vzz_1e21_V_per_m2": 2.57, "asymmetry": 0.01, "isotope": "2H", "quadrupole_coupling_size_MHz": 0.178, "highest_NQR_line_MHz": 0.134}, "H10": {"Vzz_1e21_V_per_m2": 2.8, "asymmetry": 0.03, "isotope": "2H", "quadrupole_coupling_size_MHz": 0.194, "highest_NQR_line_MHz": 0.147}, "H11": {"Vzz_1e21_V_per_m2": 2.79, "asymmetry": 0.04, "isotope": "2H", "quadrupole_coupling_size_MHz": 0.193, "highest_NQR_line_MHz": 0.146}, "H12": {"Vzz_1e21_V_per_m2": 2.78, "asymmetry": 0.04, "isotope": "2H", "quadrupole_coupling_size_MHz": 0.192, "highest_NQR_line_MHz": 0.146}, "H13": {"Vzz_1e21_V_per_m2": 2.8, "asymmetry": 0.03, "isotope": "2H", "quadrupole_coupling_size_MHz": 0.194, "highest_NQR_line_MHz": 0.147}, "H14": {"Vzz_1e21_V_per_m2": 2.77, "asymmetry": 0.03, "isotope": "2H", "quadrupole_coupling_size_MHz": 0.192, "highest_NQR_line_MHz": 0.145}, "P": {"Vzz_1e21_V_per_m2": 4.78, "asymmetry": 0.26}, "S": {"Vzz_1e21_V_per_m2": 19.7, "asymmetry": 0.07, "Vzz_axis": "towards a neighbouring P", "isotope": "33S", "quadrupole_coupling_size_MHz": 33.1, "highest_NQR_line_MHz": 16.5}, "F1": {"Vzz_1e21_V_per_m2": 29.5, "asymmetry": 0.06}, "F2": {"Vzz_1e21_V_per_m2": 27.2, "asymmetry": 0.14}, "F3": {"Vzz_1e21_V_per_m2": 27.8, "asymmetry": 0.12}}}, "ground_state": {"method": "r²SCAN+rVV10", "program": "dft", "energy_above_hull_meV_per_atom": 196, "magnetic_order": "none"}, "notes_on_the_results": {"notes": ["By Löwdin's projections, S's p orbital along the axis of Vzz holds 1.17 electrons, and the two across it 1.78 each on average. These counts move charge from anions to cations, so they compare only between sites with like neighbours, and to about 0.03 electron. In our tests such counts followed large changes of a gradient, but not always those of about 10%.", "Where the asymmetry is near 1, Vzz's sign and axis say little.", "The remaining notes are on the crystal's structure and ground state.", "Its volume ends 6% smaller than in the measured structure from which it began. The calculation leaves out thermal and zero-point expansion."]}, "run_times": {"this_property": ["r²SCAN+rVV10 single point with electric field gradients (54 atoms, 90 k-points): 28 s on 16 vCPUs (AMD EPYC).", "r²SCAN+rVV10 single point (54 atoms, 90 k-points): 35 s on 16 vCPUs (AMD EPYC).", "Together these used 17 vCPU-minutes."]}}